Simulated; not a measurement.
{"formula": "Hf4FeRh3", "space_group": "P4/mmm", "property": "relaxed structure and formation energy", "method": {"name": "r²SCAN", "program": "dft", "known_error": "On magnetic metals in our tests, it missed measured formation enthalpies by 0.08 eV per atom and volumes by 2% on average. Its competing phases and elements may have used any of our builds. Put on one zero, their energies agreed within 0.13 meV per atom in nine of ten, but about one magnetic run in fifty ended in another state."}, "notes": ["A learned potential took the relaxation's first steps, and DFT finished it. No distortion of lower symmetry was looked for, except any that an order of spins or orbitals brings, so the crystal may be unstable against one.", "The values with spin–orbit coupling rest on a further run, with no atom moved and the spins started along c. All the others leave it out.", "The hull is built from a list of measured and predicted phases of these elements, in the same method. Most of those were relaxed by a learned potential and then loosely by DFT, which in a few left the potential's cell as it was.", "In our tests the cohesive energies of 22 transition metals missed by 0.4 eV per atom on average, and a compound carries its elements' errors in proportion.", "The states at the Fermi level are averaged over about 0.1 eV.", "A label such as Hf1 counts that element's sites, in the structure's order.", "The formation energy is relative to hcp Hf, ferromagnetic bcc Fe and fcc Rh.", "Our list of phases has no other structure of this formula, so none was compared.", "r²SCAN puts the magnetic metals Cr, Fe and Co too low in energy beside many of their compounds, so one that has been made can seem unstable, most of all where that element is among its competing phases. In our tests, the formation energies of CoSb, Co₂P, Zr₂Co, HfCo₂, FeGe, FeSi and Cr₃Si lay about 0.1 to 0.2 eV per atom above measured ones, but those of Pt's alloys with Cr or Fe (CrPt₃, FePt, FePt₃ and Fe₃Pt) lay about as far below.", "r²SCAN can give a metal moments that are too large, or that the real one lacks, and can choose the wrong order."], "structure": {"cell": {"a": 3.231, "c": 12.964}, "sites": [["Hf", "2g", 0, 0, 0.1187], ["Hf", "2g", 0, 0, 0.3733], ["Fe", "1c", 0.5, 0.5, 0], ["Rh", "1d", 0.5, 0.5, 0.5], ["Rh", "2h", 0.5, 0.5, 0.2522]], "relaxed_in": "r²SCAN", "before_relaxation": {"source": "a calculated one from the Alexandria database", "space_group": "P4/mmm", "cell": {"a": 3.241, "c": 12.956}, "sites": [["Hf", "2g", 0, 0, 0.1183], ["Hf", "2g", 0, 0, 0.3728], ["Fe", "1c", 0.5, 0.5, 0], ["Rh", "1d", 0.5, 0.5, 0.5], ["Rh", "2h", 0.5, 0.5, 0.2473]]}}, "values": {"formation_energy_eV_per_atom": -0.716, "energy_above_hull_meV_per_atom": 43, "cohesive_energy_eV_per_atom": 6.52, "band_gap_eV": 0.0, "states_at_fermi_level_per_eV_per_atom": 0.6, "unenhanced_sommerfeld_coefficient_mJ_per_K2_per_mol_of_atoms": 1.42, "density_g_per_cm3": 13.23, "volume_Å3_per_atom": 16.92, "magnetic_order": "antiferromagnetic", "kind_of_order_is_decided_in_this_method": true, "net_moment_μB_per_formula_unit": 0.0, "formation_energy_with_spin_orbit_eV_per_atom": -0.724, "band_gap_with_spin_orbit_eV": 0.0, "states_at_fermi_level_with_spin_orbit_per_eV_per_atom": 0.61, "dimensions_of_bonding": 3, "is_polar": false, "nearest_neighbours_Å": {"Hf–Fe": 2.75, "Hf–Rh": 2.77}, "neighbours": {"Hf1": "4 Fe at 2.75 Å, 4 Rh at 2.87 Å and 6 Hf (1 at 3.08, 4 at 3.23 and 1 at 3.30 Å)", "Hf2": "8 Rh (4 at 2.77 and 4 at 2.81 Å) and 6 Hf (4 at 3.23, 1 at 3.28 and 1 at 3.30 Å)", "Fe": "8 Hf at 2.75 Å, 4 Fe at 3.23 Å and 2 Rh at 3.27 Å", "Rh1": "8 Hf at 2.81 Å and 6 Rh (2 at 3.21 and 4 at 3.23 Å)", "Rh2": "8 Hf (4 at 2.77 and 4 at 2.87 Å), 5 Rh (1 at 3.21 and 4 at 3.23 Å) and 1 Fe at 3.27 Å"}, "lowest_mixture_of_other_formulas": [{"formula": "HfRh", "space_group": "Cmcm", "share_of_atoms": 0.625, "formation_energy_eV_per_atom": -0.946, "structure_is_by_analogy": true}, {"formula": "HfFe2", "space_group": "Fd-3m", "share_of_atoms": 0.188, "formation_energy_eV_per_atom": -0.256, "structure_is_from": "the Materials Project"}, {"formula": "Hf2Rh", "space_group": "Fd-3m", "share_of_atoms": 0.188, "formation_energy_eV_per_atom": -0.639, "structure_is_from": "the Materials Project"}], "energy_above_that_mixture_meV_per_atom": 43}, "run_times": {"relaxation_and_ground_state": ["The learned potential PET-OMat, first guess at the structure, which DFT may not use (8 atoms): 10 s on 4 vCPUs (AMD EPYC).", "r²SCAN single point, 10 runs: from 10 s (8 atoms, 256 k-points, light settings) to 62 s (8 atoms, 676 k-points, spin-polarised) on 4 vCPUs (AMD EPYC), summing to 5.5 min.", "r²SCAN single point, 6 runs (spin-polarised): from 17 s (16 atoms, 128 k-points, light settings) to 62 s (32 atoms, 64 k-points, light settings) on 16 vCPUs (AMD EPYC), summing to 3.9 min.", "r²SCAN relaxation, 4 runs (spin-polarised): from 18 s (8 atoms, 676 k-points, 4 steps) to 60 s (16 atoms, 128 k-points, 10 steps) on 16 vCPUs (AMD EPYC), summing to 2.5 min.", "r²SCAN single point with band energies (16 atoms, 338 k-points, bands at 102 k-points, spin-polarised): 79 s on 16 vCPUs (AMD EPYC).", "r²SCAN single point with density of states (16 atoms, 98 k-points, 784-point k-mesh for the density of states, spin-polarised): 34 s on 16 vCPUs (AMD EPYC).", "r²SCAN+SOC single point with density of states (16 atoms, 98 k-points, 784-point k-mesh for the density of states): 2.7 min on 16 vCPUs (AMD EPYC).", "Together these used 3.3 vCPU-hours."]}}